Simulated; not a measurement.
{"title": "SOCl₂ breaking its S–Cl bond, on a free monolayer of MoS₂, with one top S in 16 missing", "sort": "an etchant's dissociation", "process": "chemical etching, by neutral molecules or atoms in a vacuum, with no ions, light or solvent", "equation": "the surface + SOCl₂(g) → Cl (on 3 Mo) + SOCl (near the surface, with no covalent bond to it)", "notation": "A star marks an atom that is bound to the rest of the solid, a dot a dangling bond, and (g) one molecule or atom in the gas.", "surface": "a free monolayer of MoS₂, with one top S in 16 missing.", "molecules": ["SOCl₂, thionyl chloride"], "series": [{"series": "A molecule breaks one of its bonds on a bare surface (the surface: a free monolayer of MoS₂, with one top S in 16 missing)", "what_changes": "the etchant", "here": "SOCl₂"}, {"series": "A molecule breaks one of its bonds on a bare surface (the etchant: SOCl₂)", "what_changes": "the surface and its site", "here": "a free monolayer of MoS₂, with one top S in 16 missing"}], "method": {"slab": "The sheet has the bulk crystal's lattice, and one atom is held so that it can't drift. For this record DFT relaxed all but the 1 held atoms of the slab's 47 (Mo₁₆S₃₁), in a periodic cell of 12.69 by 12.69 Å at 120° (1.40 nm²) that is 20 Å high. The cell's sides and the held atoms' places were set beforehand, with our DFT code, another plane-wave PAW code.", "dft": "Plane-wave PAW DFT in VASP 6.6.1, with a cutoff of 500 eV, a 2×2 mesh of k-points shifted from Γ by 0.5 and 0.5 of a step, Gaussian smearing of 0.01 eV and a dipole correction. Each gas is one molecule in a box, at the same cutoff. The PAW datasets are VASP's Cl_h, Mo_sv_GW, O_GW_new and S_h, whose projectors are applied in real space on slabs. Structures were converged on r²SCAN+rVV10's own forces, to 0.03 eV/Å unless a doubt says otherwise, by our optimiser, in which a learned potential only chooses the next point. Each energy is then a single point from a fresh start, with its total moment held at a whole number. Where a closed shell on a slab had orbitals that polarise easily, or a narrow gap, a start with opposed moments was tried too, and a triplet if that won, if the gap was narrow or, in r²SCAN+rVV10, if one atom had filled and empty levels close together. A molecule with a small gap was tried at other total moments. Other methods began from r²SCAN+rVV10's moments, and on a slab kept an open shell's total. The lowest state is given, and that search can miss a lower one. The values in HSE06-D3(BJ), rev-vdW-DF2 and RPBE are such single points on r²SCAN+rVV10's structures, and not those methods' own minima or saddles. RPBE has no dispersion term, so can put a state that dispersion binds, as it does a large adsorbed molecule, far too high. Short launches in RPBE start each run, seed its spins, and print the charges of r²SCAN+rVV10's orbitals, which they then hold still. Their energies and forces, of which VASP can warn, aren't used. HSE06's exact exchange is on VASP's coarser grid (PRECFOCK = Fast), which by an estimate puts about 1% of such cases off by 0.02 to 0.05 eV, or over 10% of a small value.", "search": "Paths were searched with the potential PET-MAD (PET-MAD-S 1.6, learned from r²SCAN without spin), with D3(BJ) added. From 8 choices of reacting atoms it relaxed 104 poses with the bonds half made, tried to climb from 16 of them to saddles, and drove the bonds from 10 other starts, and found 12 paths, repeats included. The choices were of these sorts: with only Cl drawn to Mo; with Cl drawn to Mo and S to S; with Cl drawn to Mo and S to Mo. 7 of the lowest paths were then tried in DFT. The record gives one that runs downhill from the gas if there is one, and otherwise the lowest, preferring those without side reactions. Each saddle has a negative curvature in DFT, and was followed down on both sides. A lower path, or another reaction altogether, may exist. Any barrier between the gas and the path's start wasn't searched for in DFT. Beside those counts, a second search from 38 new starts, with another learned potential, offered DFT two further paths. The lowest product was sought from poses of the whole gas, and then by 208 relaxations in another learned potential, with the fragments set down at random sites or as in like cases' products. DFT relaxed 4 of the forms that those searches gave. The times that are listed leave out those searches' runs on the potentials.", "zero_point_terms": "They are harmonic, from the vibrations of 13 atoms at and around the reacting bonds, with all the others held. DFT's are from central differences of 0.03 Å, which soften the turning of an X–H, so that a free H₂'s or HF's reads up to about 200i cm⁻¹. "}, "known_errors": ["This sort of step hasn't been checked against measurements. Where 17 saddles from the same search were set against experiments, mostly for small molecules on silicon and metals, r²SCAN+rVV10's energy from the gas was off by 0.38 eV on average (70% of their mean size), and too low in 16. These checks, and any counts of repeated searches, are from calculations in our DFT code, another code. The quickest 26 of 28 steps that were searched afresh in both codes had the same sort of outcome, though in one a search found only a part of the path. Their r²SCAN+rVV10 barriers and other energies differed by a mean 0.018 eV (under 2%), and by at most 0.05 eV but for two reaction energies (0.13 and 0.28 eV), whose searches probably found different products. The other 2 weren't compared.", "In a random 44 steps with a whole barrier, a harder search from another seed moved that by a mean 0.04 eV (3%), and lowered no highest saddle by over 0.05 eV, but in two it found only a barrier 0.3 or 0.5 eV (5 or 48%) higher. Of eight with a partial or stray path, it lowered one by 1.05 eV (75% of those barriers' mean). Of 11 with no barrier, it gave a saddle in one. ", "Energies are electronic ones, extrapolated to no smearing, with no zero-point, thermal or entropy terms and no spin–orbit coupling. They hold for this slab and coverage, and the slab's size wasn't varied for this case.", "The usual search tries only some starts, at nearby pairs of sites, so for a dissociation it can miss a much easier route, such as an attack from another side or by a farther atom."], "doubts": ["Some of these results are doubtful; see the notes after them."], "reacting_bonds": {"mechanism_searched": "One S–Cl bond parts. The halves were drawn towards open atoms of the surface, but are free to end anywhere, or to part further.", "site_and_mechanism": "with Cl drawn to Mo and S to S", "bonds_to_break": ["Cl50–S48"], "pairs_that_the_search_drew_together": ["Mo20–Cl50", "S43–S48"]}, "outcome": "One saddle was found on the path.", "values": [{"quantity": "barrier", "definition": "The energy of the saddle less that of the path's start.", "eV": {"r²SCAN+rVV10": 0.23, "HSE06-D3(BJ)": 0.3, "rev-vdW-DF2": 0.12, "RPBE": 0.4}, "agreement": "The slab's 3 methods with dispersion span 0.18 eV, or 78% of r²SCAN+rVV10's value.", "zero_point_term_to_add_eV": {"r²SCAN+rVV10": -0.02}}, {"quantity": "saddle's energy from the gas", "definition": "The energy of the saddle less that of the reactants apart. It's negative where the saddle lies below the gas's level.", "eV": {"r²SCAN+rVV10": -0.17, "HSE06-D3(BJ)": -0.26, "rev-vdW-DF2": -0.28, "RPBE": 0.65}, "agreement": "The slab's 3 methods with dispersion agree on the sign, and span 0.11 eV, or 65% of r²SCAN+rVV10's value. RPBE, without dispersion, has the opposite sign to r²SCAN+rVV10.", "zero_point_term_to_add_eV": {"r²SCAN+rVV10": -0.01}}, {"quantity": "reverse barrier", "definition": "The energy of the saddle less that of the path's end.", "eV": {"r²SCAN+rVV10": 1.05, "HSE06-D3(BJ)": 1.39, "rev-vdW-DF2": 0.8, "RPBE": 0.58}, "agreement": "The slab's 3 methods with dispersion span 0.59 eV, or 56% of r²SCAN+rVV10's value.", "zero_point_term_to_add_eV": {"r²SCAN+rVV10": 0.0}}, {"quantity": "largest rise", "definition": "Each method's own largest rise from one state to a later one, between the reactants and the products, among the states that it calculated. In r²SCAN+rVV10 it's from the path's start to the saddle.", "eV": {"r²SCAN+rVV10": 0.23, "HSE06-D3(BJ)": 0.3, "rev-vdW-DF2": 0.12, "RPBE": 0.65}, "agreement": "The slab's 3 methods with dispersion span 0.18 eV, or 78% of r²SCAN+rVV10's value.", "zero_point_term_to_add_eV": {"r²SCAN+rVV10": -0.02}}, {"quantity": "adsorption energy", "definition": "The energy of the path's start less that of the reactants apart. It's negative where the gas binds, before it reacts. Only places near the reacting sites were searched.", "eV": {"r²SCAN+rVV10": -0.41, "HSE06-D3(BJ)": -0.56, "rev-vdW-DF2": -0.4, "RPBE": 0.24}, "agreement": "The slab's 3 methods with dispersion agree on the sign, and span 0.16 eV, or 39% of r²SCAN+rVV10's value. RPBE, without dispersion, has the opposite sign to r²SCAN+rVV10.", "zero_point_term_to_add_eV": {"r²SCAN+rVV10": 0.01}}, {"quantity": "reaction energy", "definition": "The energy of the path's end less that of the reactants apart. It's negative where the step releases energy. The product is the minimum in which this path ends, and may not be the lowest.", "eV": {"r²SCAN+rVV10": -1.22, "HSE06-D3(BJ)": -1.65, "rev-vdW-DF2": -1.08, "RPBE": 0.07}, "agreement": "The slab's 3 methods with dispersion agree on the sign, and span 0.57 eV, or 47% of r²SCAN+rVV10's value. RPBE, without dispersion, has the opposite sign to r²SCAN+rVV10.", "zero_point_term_to_add_eV": {"r²SCAN+rVV10": -0.01}}], "rate_constants": {"about": "log₁₀ of rates in s⁻¹ over one saddle at one site, by harmonic transition-state theory. Each takes its method's energies, and r²SCAN+rVV10's quantum vibrations of the atoms that the zero-point terms cover, with those under 50 cm⁻¹ raised to that. The spread is that of the methods with dispersion. It isn't the whole error, since tunnelling, other paths, anharmonic motion and the other atoms' entropy are left out. None is given where a barrier is too low for the theory, or from a molecule that the method binds by under 3kT. They haven't been checked against measurements, and aren't rates of growth or etching.", "tables": [{"of": "From the gas over the saddle. It's for a free site and an ideal gas at 1 Torr, and holds while adsorbed molecules mostly desorb again. None is given where they would mostly fill the site.", "rates": [{"celsius": 25, "log10_per_second": {"r²SCAN+rVV10": 3.1, "HSE06-D3(BJ)": 4.5, "rev-vdW-DF2": null, "RPBE": -10.8}}, {"celsius": 250, "log10_per_second": {"r²SCAN+rVV10": 2.2, "HSE06-D3(BJ)": 3.0, "rev-vdW-DF2": 3.2, "RPBE": -5.7}, "spread_in_decades": 1.0}, {"celsius": 600, "log10_per_second": {"r²SCAN+rVV10": 2.0, "HSE06-D3(BJ)": 2.5, "rev-vdW-DF2": 2.6, "RPBE": -2.7}, "spread_in_decades": 0.6}]}, {"of": "From the path's start over the saddle. The molecule can desorb instead, so this doesn't rank gases by how readily they react.", "rates": [{"celsius": 25, "log10_per_second": {"r²SCAN+rVV10": 8.4, "HSE06-D3(BJ)": 7.2, "rev-vdW-DF2": 10.2, "RPBE": null}, "spread_in_decades": 3.0}, {"celsius": 250, "log10_per_second": {"r²SCAN+rVV10": 10.0, "HSE06-D3(BJ)": 9.3, "rev-vdW-DF2": 11.1, "RPBE": null}, "spread_in_decades": 1.8}, {"celsius": 600, "log10_per_second": {"r²SCAN+rVV10": 10.9, "HSE06-D3(BJ)": 10.5, "rev-vdW-DF2": 11.5, "RPBE": null}, "spread_in_decades": 1.0}]}, {"of": "Backwards from the path's end over the saddle.", "rates": [{"celsius": 25, "log10_per_second": {"r²SCAN+rVV10": -5.7, "HSE06-D3(BJ)": -11.5, "rev-vdW-DF2": -1.5, "RPBE": 2.2}, "spread_in_decades": 10.0}, {"celsius": 250, "log10_per_second": {"r²SCAN+rVV10": 2.0, "HSE06-D3(BJ)": -1.4, "rev-vdW-DF2": 4.4, "RPBE": 6.5}, "spread_in_decades": 5.8}, {"celsius": 600, "log10_per_second": {"r²SCAN+rVV10": 6.0, "HSE06-D3(BJ)": 4.0, "rev-vdW-DF2": 7.5, "RPBE": 8.7}, "spread_in_decades": 3.5}]}]}, "notes": ["A separate search over sites and conformers found no product of this equation alone that lies more than 0.05 eV below this path's."], "states": {"about": "All of these are r²SCAN+rVV10's, unless a key names another method. An atom's number is its place in the cell, and a bonded neighbour is any atom within about 1.3 times the sum of the covalent radii, which at a saddle can be a mere contact. Energies count from the surface before the step, with any arriving gas far away. An imaginary wavenumber is from DFT's curvature along a direction that the optimiser's model gave, so its size is roughly a lower limit. An atom's moment is that within its Voronoi cell. A slab's gap and edges are those of the whole thin slab at its k-points, surface states and underside included, so they aren't the material's own. Those points omit Γ, so they can overstate even the slab's gap, and serve only to compare states. Where a molecule has no bound empty level, its LUMO is a state of its box. The dipole is the whole cell's, and is positive where its positive end is on top. Bader's charges are from VASP's smooth valence density, in basins that critic2 found, and in tests lay up to 0.23 e from those of our DFT code (about 6% of Si's, and 10% of H's). ", "in_order": [{"state": "the surface before the step", "is": "a minimum", "bonded_neighbours_Å": {"Mo20": "S16 2.37, S4 2.39, S1 2.39, S33 2.39, S36 2.39", "S43": "Mo27 2.39, Mo31 2.39, Mo26 2.43"}, "bader_charges_e": {"Mo20": 1.14, "S43": -0.67}, "gap_eV": {"r²SCAN+rVV10": 1.22, "HSE06-D3(BJ)": 1.68}, "band_edges_from_the_vacuum_eV": {"r²SCAN+rVV10": {"highest_filled": -6.07, "lowest_empty": -4.85}, "HSE06-D3(BJ)": {"highest_filled": -6.28, "lowest_empty": -4.6}}, "dipole_e_Å": 0.0}, {"state": "the arriving gas", "is": "a molecule of SOCl₂", "lengths_Å": {"Cl50–S48": 2.09}, "bonded_neighbours_Å": {"S48": "O49 1.43, Cl51 2.09, Cl50 2.09", "Cl50": "S48 2.09"}, "bader_charges_e": {"S48": 1.7, "Cl50": -0.27}, "homo_lumo_gap_eV": {"r²SCAN+rVV10": 4.42, "HSE06-D3(BJ)": 5.37}}, {"state": "the path's start", "is": "a minimum", "energy_eV": -0.41, "lengths_Å": {"Cl50–S48": 2.1, "Mo20–Cl50": 4.22, "S43–S48": 4.42}, "bonded_neighbours_Å": {"Mo20": "S16 2.37, S1 2.39, S4 2.39, S36 2.39, S33 2.40", "S43": "Mo27 2.39, Mo31 2.39, Mo26 2.43", "S48": "O49 1.44, Cl51 2.10, Cl50 2.10", "Cl50": "S48 2.10"}, "bader_charges_e": {"Mo20": 1.14, "S43": -0.66, "S48": 1.69, "Cl50": -0.28, "sum over the atoms from the gas": -0.02}, "gap_eV": {"r²SCAN+rVV10": 1.21, "HSE06-D3(BJ)": 1.67}, "dipole_e_Å": 0.22}, {"state": "the saddle", "is": "a saddle", "energy_eV": -0.17, "lengths_Å": {"Cl50–S48": 2.37, "Mo20–Cl50": 3.23, "S43–S48": 4.34}, "bonded_neighbours_Å": {"Mo20": "S16 2.37, S1 2.39, S4 2.39, S33 2.39, S36 2.40", "S43": "Mo27 2.39, Mo31 2.39, Mo26 2.41", "S48": "O49 1.45, Cl51 2.08, Cl50 2.37", "Cl50": "S48 2.37"}, "bader_charges_e": {"Mo20": 1.18, "S43": -0.64, "S48": 1.52, "Cl50": -0.41, "sum over the atoms from the gas": -0.29}, "gap_eV": {"r²SCAN+rVV10": 0.97, "HSE06-D3(BJ)": 1.38}, "dipole_e_Å": 0.02}, {"state": "the path's end", "is": "a minimum", "energy_eV": -1.22, "lengths_Å": {"Cl50–S48": 3.43, "Mo20–Cl50": 2.73, "S43–S48": 3.53}, "bonded_neighbours_Å": {"Mo20": "S16 2.37, S4 2.37, S1 2.38, S36 2.41, S33 2.41, Cl50 2.73", "S43": "Mo26 2.39, Mo31 2.39, Mo27 2.40", "S48": "O49 1.47, Cl51 2.08", "Cl50": "Mo31 2.49, Mo32 2.49, Mo20 2.73"}, "bader_charges_e": {"Mo20": 1.26, "S43": -0.63, "S48": 1.31, "Cl50": -0.53, "sum over the atoms from the gas": -0.61}, "moments_muB": {"cell": 0.0, "Mo20": -0.61, "S48": 0.5, "O49": 0.31, "Mo32": -0.12}, "gap_eV": {"r²SCAN+rVV10": 0.46, "HSE06-D3(BJ)": 1.06}, "dipole_e_Å": -0.1, "other_bonds_since_the_reactants": "Mo31–Cl50 and Mo32–Cl50 formed"}]}, "structures": {"about": "Positions in Å of the reacting groups and the atoms that hold them, with the vacuum along +z. The minima and saddles are r²SCAN+rVV10's. The slab is periodic in its plane, so two bonded atoms may be printed a cell apart.", "the path's start": "S1 -4.76 11.91 6.05; S4 -3.20 9.20 6.05; S16 -6.36 9.18 6.00; Mo20 -4.83 10.06 7.57; Mo26 -7.94 4.61 7.65; Mo27 -9.51 7.36 7.61; Mo31 -6.36 7.40 7.56; Mo32 -7.90 10.06 7.57; S33 -4.82 11.85 9.16; S36 -3.28 9.17 9.16; S43 -7.91 6.50 9.16; S48 -5.65 7.56 12.81; O49 -6.21 6.33 12.31; Cl50 -6.16 9.08 11.45; Cl51 -3.59 7.52 12.47", "the saddle": "S1 -4.76 11.91 6.05; S4 -3.20 9.21 6.06; S16 -6.36 9.19 6.06; Mo20 -4.81 10.09 7.60; Mo26 -7.94 4.61 7.62; Mo27 -9.51 7.37 7.61; Mo31 -6.36 7.39 7.61; Mo32 -7.91 10.09 7.60; S33 -4.79 11.91 9.16; S36 -3.22 9.19 9.16; S43 -7.93 6.47 9.16; S48 -6.22 8.53 12.58; O49 -7.01 7.32 12.67; Cl50 -6.33 9.13 10.28; Cl51 -4.21 8.02 12.55", "the path's end": "S1 -4.76 11.91 6.05; S4 -3.15 9.13 6.05; S16 -6.35 9.14 6.15; Mo20 -4.70 10.08 7.57; Mo26 -7.93 4.55 7.64; Mo27 -9.51 7.31 7.65; Mo31 -6.35 7.29 7.68; Mo32 -7.96 10.06 7.68; S33 -4.75 11.87 9.17; S36 -3.17 9.15 9.18; S43 -7.95 6.36 9.21; S48 -8.19 8.17 12.22; O49 -9.32 7.23 12.23; Cl50 -6.45 9.08 9.41; Cl51 -6.41 7.15 12.53"}, "notes_on_the_results": {"doubts": ["A lower electronic state turned up at the path's end, and was relaxed there. The path itself was followed in a higher one."]}, "run_times": ["search for the step's paths with the learned potential PET-MAD and D3(BJ) (51 atoms): 527 s on 16 vCPUs (Intel Xeon).", "starts for a second search with the learned potential PET-MAD and D3(BJ) (51 atoms): 119 s on 8 vCPUs (AMD EPYC).", "searches for saddles and their ends with a learned potential, and not DFT (51 atoms): 52 s on one shared H100.", "single points on a second search's paths with the learned potential PET-MAD and D3(BJ) (51 atoms): 49 s on 4 vCPUs (AMD EPYC).", "r²SCAN+rVV10 relaxation in VASP, with the learned potential PET-MAD choosing the steps, 13 runs (47 to 51 atoms): 738 to 14,101 s each on 32 vCPUs (AMD EPYC, Intel Xeon).", "r²SCAN+rVV10 single point in VASP, after a rough start in RPBE, 16 runs (47 to 51 atoms): 1,534 to 5,540 s each on 32 vCPUs (AMD EPYC, Intel Xeon).", "r²SCAN+rVV10 relaxation of a molecule in VASP, with the learned potential PET-MAD choosing the steps (4 atoms): 264 s on 8 vCPUs (Intel Xeon).", "r²SCAN+rVV10 single point of a molecule in VASP, after a rough start in RPBE (4 atoms): 111 s on 8 vCPUs (AMD EPYC).", "r²SCAN+rVV10 search for saddles and their ends in VASP, with the learned potential PET-MAD choosing the steps (51 atoms): 26,305 s on 32 vCPUs (AMD EPYC).", "rev-vdW-DF2 single point of a molecule in VASP, after a rough start in RPBE (4 atoms): 52 s on 8 vCPUs (AMD EPYC).", "RPBE single point of a molecule in VASP, after a rough start in RPBE (4 atoms): 28 s on 8 vCPUs (AMD EPYC).", "HSE06-D3(BJ) single point of a molecule in VASP, after a rough start in RPBE (4 atoms): 40 s on 8 vCPUs (AMD EPYC).", "rev-vdW-DF2 single point in VASP, after a rough start in RPBE, 3 runs (47 to 51 atoms): 839 to 1,122 s each on 16 vCPUs (AMD EPYC).", "RPBE single point in VASP, after a rough start in RPBE, 3 runs (47 to 51 atoms): 644 to 866 s each on 16 vCPUs (AMD EPYC).", "HSE06-D3(BJ) single point in VASP, after a rough start in RPBE, 4 runs (47 to 51 atoms): 4,076 to 6,116 s each on 32 vCPUs (AMD EPYC, Intel Xeon).", "rev-vdW-DF2 single point in VASP, after a rough start in RPBE (51 atoms): 527 s on 32 vCPUs (AMD EPYC).", "RPBE single point in VASP, after a rough start in RPBE (51 atoms): 265 s on 32 vCPUs (AMD EPYC).", "r²SCAN+rVV10 force constants by finite differences in VASP, 4 runs (47 to 51 atoms): 6,376 to 12,585 s each on 32 vCPUs (AMD EPYC, Intel Xeon).", "r²SCAN+rVV10 force constants by finite differences in VASP (4 atoms): 886 s on 8 vCPUs (AMD EPYC)."]}